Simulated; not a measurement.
{"formula": "Fr2RbYCl6", "space_group": "Fm-3m", "property": "electric field gradients and quadrupole couplings", "method": {"name": "r²SCAN+rVV10", "program": "dft", "known_error": "In our tests on 74 crystals, 83 quadrupole couplings of various elements lay typically 10% from the measured ones, and within 25% four times in five, though small ones can be far off."}, "notes": ["The gradients are for atoms at rest. Vzz is the tensor's principal value of largest size. A coupling is the size of eQVzz/h, for the isotope's tabulated quadrupole moment Q (Stone, IAEA, INDC(NDS)-0833, 2021).", "The values leave out spin–orbit coupling.", "The remaining notes are on the crystal's structure and ground state.", "Nearly all the compounds of Fr from which the hull is built are copies of like elements' compounds, so a missing competing phase is likelier than usual.", "The gap of a halide in r²SCAN+rVV10 is typically 25 to 35% too narrow, by our tests."], "structure": {"cell": {"a": 11.333}, "sites": [["Fr", "8c", 0.25, 0.25, 0.25], ["Rb", "4a", 0, 0, 0], ["Y", "4b", 0.5, 0.5, 0.5], ["Cl", "24e", 0.2692, 0, 0]], "relaxed_in": "r²SCAN+rVV10", "starting_structure": "a guess, made by putting other elements into another crystal's structure, with its cell estimated from like compounds, by learned potentials and a fit to DFT's volumes"}, "values": {"sites": {"Fr": {"Vzz_1e21_V_per_m2": 0.0}, "Rb": {"Vzz_1e21_V_per_m2": 0.0}, "Y": {"Vzz_1e21_V_per_m2": 0.0}, "Cl": {"Vzz_1e21_V_per_m2": 1.94, "asymmetry": 0.0, "Vzz_axis": "along ⟨100⟩ (towards a neighbouring Y)", "isotope": "35Cl", "quadrupole_coupling_size_MHz": 3.83, "highest_NQR_line_MHz": 1.92}}}, "ground_state": {"method": "r²SCAN+rVV10", "program": "dft", "energy_above_hull_meV_per_atom": 20, "magnetic_order": "none"}, "notes_on_the_results": {"notes": ["Among the atoms of Cl, Vzz lies along 3 different directions.", "By Löwdin's projections, Cl's p orbital along the axis of Vzz holds 1.83 electrons, and the two across it 1.91 each on average. These counts move charge from anions to cations, so they compare only between sites with like neighbours, and to about 0.03 electron. In our tests an imbalance of under 0.2 electron followed the gradient poorly."]}, "run_times": {"this_property": ["r²SCAN+rVV10 single point with electric field gradients (10 atoms, 5×5×5 k-mesh): 33 s on 4 vCPUs (Intel Xeon).", "r²SCAN+rVV10 single point (10 atoms, 5×5×5 k-mesh): 25 s on 4 vCPUs (Intel Xeon).", "Together these used 3.9 vCPU-minutes."]}}